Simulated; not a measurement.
{"formula": "TiVZn2", "space_group": "P4/mmm", "property": "relaxed structure and formation energy", "method": {"name": "r²SCAN", "program": "dft", "known_error": "On magnetic metals in our tests, it missed measured formation enthalpies by 0.08 eV per atom and volumes by 2% on average. Its competing phases and elements may have used any of our builds. Put on one zero, their energies agreed within 0.13 meV per atom in nine of ten, but about one magnetic run in fifty ended in another state."}, "notes": ["A learned potential took the relaxation's first steps, and DFT finished it. No distortion of lower symmetry was looked for, except any that an order of spins or orbitals brings, so the crystal may be unstable against one.", "The hull is built from a list of measured and predicted phases of these elements, in the same method. Most of those were relaxed by a learned potential and then loosely by DFT, which in a few left the potential's cell as it was.", "In our tests the cohesive energies of 22 transition metals missed by 0.4 eV per atom on average, and a compound carries its elements' errors in proportion.", "The states at the Fermi level are averaged over about 0.1 eV.", "The formation energy is relative to ω-Ti (lower in r²SCAN than its usual form), bcc V and hcp Zn.", "Our list of phases has no other structure of this formula, so none was compared.", "r²SCAN can give a metal moments that are too large, or that the real one lacks, and can choose the wrong order."], "caution": "Some of these results are doubtful; see the notes after them.", "values": {"formation_energy_eV_per_atom": -0.158, "energy_above_hull_meV_per_atom": 60, "cohesive_energy_eV_per_atom": 3.23, "band_gap_eV": 0.0, "states_at_fermi_level_per_eV_per_atom": 0.62, "unenhanced_sommerfeld_coefficient_mJ_per_K2_per_mol_of_atoms": 1.47, "density_g_per_cm3": 6.55, "volume_Å3_per_atom": 14.54, "magnetic_order": "antiferromagnetic", "kind_of_order_is_decided_in_this_method": true, "net_moment_μB_per_formula_unit": 0.0, "dimensions_of_bonding": 3, "is_polar": false, "nearest_neighbours_Å": {"Ti–V": 2.71, "Zn–Zn": 2.71}, "neighbours": {"Ti": "4 V at 2.71 Å and 8 Zn at 2.76 Å [cuboctahedron]", "V": "4 Ti at 2.71 Å and 8 Zn at 2.76 Å [cuboctahedron]", "Zn": "4 Zn at 2.71 Å, 4 Ti at 2.76 Å and 4 V at 2.76 Å [cuboctahedron]"}, "shortest_distances_of_other_pairs_Å": {"Ti–Ti": 3.83, "V–V": 3.83}, "lowest_mixture_of_other_formulas": [{"formula": "TiZn2", "space_group": "P6_3/mmc", "share_of_atoms": 0.75, "formation_energy_eV_per_atom": -0.29, "structure_is_from": "the Materials Project"}, {"formula": "V", "share_of_atoms": 0.25}], "energy_above_that_mixture_meV_per_atom": 60}, "structure": {"cell": {"a": 3.829, "c": 3.969}, "sites": [["Ti", "1a", 0, 0, 0], ["V", "1c", 0.5, 0.5, 0], ["Zn", "2e", 0, 0.5, 0.5]], "relaxed_in": "r²SCAN", "before_relaxation": {"source": "a calculated one from the Alexandria database", "space_group": "P4/mmm", "cell": {"a": 3.855, "c": 3.912}, "sites": [["Ti", "1a", 0, 0, 0], ["V", "1c", 0.5, 0.5, 0], ["Zn", "2e", 0, 0.5, 0.5]]}}, "notes_on_the_results": {"notes": ["In its magnetic order, a distortion strains the crystal by up to 1.0%, which is averaged out in the structure that is given."]}, "run_times": {"relaxation_and_ground_state": ["The learned potential PET-OMat, first guess at the structure, which DFT may not use (4 atoms): 9 s on 4 vCPUs (AMD EPYC).", "r²SCAN single point, 16 runs: from 4 s (4 atoms, 686 k-points, light settings) to 24 s (16 atoms, 192 k-points, spin-polarised, light settings) on 4 vCPUs (AMD EPYC), summing to 3.2 min.", "r²SCAN single point, 4 runs (spin-polarised): from 12 s (16 atoms, 192 k-points, light settings) to 19 s (8 atoms, 12×12×12 k-mesh) on 16 vCPUs (AMD EPYC), summing to 57 s.", "r²SCAN relaxation (4 atoms, 640 k-points, spin-polarised, 4 steps): 13 s on 4 vCPUs (AMD EPYC).", "r²SCAN relaxation, 12 runs (spin-polarised): from 12 s (8 atoms, 384 k-points, 5 steps) to 76 s (16 atoms, 864 k-points, 4 steps) on 16 vCPUs (AMD EPYC), summing to 5.5 min.", "r²SCAN single point with band energies (8 atoms, 12×12×12 k-mesh, bands at 280 k-points, spin-polarised): 24 s on 16 vCPUs (AMD EPYC).", "Together these used 2.1 vCPU-hours."]}}